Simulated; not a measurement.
{"formula": "Cs2PdSb2", "space_group": "Cmcm", "property": "orbital make-up of the electronic states", "method": {"name": "r²SCAN+rVV10, with Löwdin's projections of the states", "program": "our DFT code", "known_error": "In our tests on 61 crystals, our DFT code and VASP agreed within 0.05 eV on a centre and 1 point on a share nine times in ten, but another choice of orbitals often changes a share by 10 to 60% of itself, and typically moves a centre by 0.1 eV, or by 0.3 for an early metal's d and 0.7 for a metal's p."}, "notes": ["Our DFT code projects the states on free atoms' orbitals, made orthogonal by Löwdin's method, and our own script averages over energy, so counts and shares are approximate.", "A shell's centre is the mean energy of the middle 80% of its filled states, over all its element's atoms, and its marks are the means around their 10% and 90% points. Its count includes its share of the bonds, so a formally empty shell has one too.", "Energies are from the valence-band top, and states are counted down to −12 eV, or −17 for Cs 5p, Sb 5s and Sb 5p. A shell may have gaps between its marks, so its centre is a mean and needn't be a level. Weight in a distant band can pull a mark far out, and the centre too.", "The shares of the highest filled and the lowest empty state are means over any states that are degenerate with them. Those within 0.3 eV can differ, since a flatter band nearby can outweigh that state.", "The rest of the states lies in shells that aren't named, such as most elements' outer s, or in no orbital, as between the atoms. Most metals' empty p shells aren't projected on, so their neighbours' counts and shares take in part of that weight.", "The empty d shell of Cs isn't projected on, so the other atoms' shares take in part of that weight.", "These states are calculated without spin–orbit coupling, which would split Cs 5p and Sb 5p.", "The remaining notes are on the crystal's structure and ground state.", "Without spin–orbit coupling, a narrow gap in r²SCAN+rVV10 of a compound of Sb, Te, Hg or Tl can be too wide as well as too narrow."], "values": {"filled_shells": {"Cs 5p": {"electrons_per_atom": 6.0, "centre_eV": -9.32, "lower_mark_eV": -9.8, "upper_mark_eV": -8.9}, "Pd 4d": {"electrons_per_atom": 9.4, "centre_eV": -2.07, "lower_mark_eV": -3.5, "upper_mark_eV": -0.7}, "Sb 5s": {"electrons_per_atom": 1.7, "centre_eV": -8.54, "lower_mark_eV": -10.5, "upper_mark_eV": -5.3}, "Sb 5p": {"electrons_per_atom": 3.8, "centre_eV": -1.65, "lower_mark_eV": -4.5, "upper_mark_eV": -0.2}}, "shares_within_0.3_eV_of_the_valence_band_top_percent": {"Sb 5p": 61, "Pd 4d": 31, "the rest": 8}, "shares_within_0.3_eV_of_the_conduction_band_bottom_percent": {"Sb 5p": 73, "Pd 4d": 7, "Sb 5s": 1, "the rest": 19}, "shares_of_the_highest_filled_state_percent": {"Sb 5p": 81, "Pd 4d": 13, "the rest": 5}, "shares_of_the_lowest_empty_state_percent": {"Sb 5p": 73, "Pd 4d": 6, "the rest": 21}}, "structure": {"cell": {"a": 7.532, "b": 15.06, "c": 6.772}, "sites": [["Cs", "4c", 0, 0.1988, 0.25], ["Cs", "4c", 0, 0.6036, 0.25], ["Pd", "4a", 0, 0, 0], ["Sb", "8g", 0.1851, 0.8992, 0.25]], "relaxed_in": "r²SCAN+rVV10", "starting_structure": "a calculated one from the Materials Project"}, "ground_state": {"method": "r²SCAN+rVV10", "program": "our DFT code", "energy_above_hull_meV_per_atom": 0, "magnetic_order": "none"}, "notes_on_the_results": {"notes": ["The highest energy at which Cs 5p holds most of the states is −8.79 eV, and the next band begins 1.15 eV above that."]}, "run_times": {"this_property": ["Our DFT code, r²SCAN+rVV10 single point with density of states (10 atoms, 4×4×4 k-mesh, 648-point k-mesh for the density of states): 34 s on 16 vCPUs (AMD EPYC)."]}}